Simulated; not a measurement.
{"property": "binding energies and charge levels of a defect pair", "host": "4H-SiC", "formula": "SiC", "space_group": "P6_3mc", "defect": "S on a site of C next to an interstitial F", "symbol": "S_C–F_i", "method": "The defects' values and the gaps are calculated by DFT, and not measured. The main ones are the hybrid HSE06's, with r²SCAN's beside them where those were obtained. The program is the DFT code, a plane-wave PAW code, at 420 eV, with one mean-value k-point in each supercell. In every functional the cell is held at r²SCAN's lattice, and the host's sites and the distances between them are r²SCAN's. At each charge r²SCAN relaxed many starts in the small cell (sites, bonds made or broken, spins and random moves), and the best of those in the main cell. HSE06 then relaxed the best few at the charges that might be stable, with further starts where a carrier might settle on one atom. In the main cell the lowest states' energies add r²SCAN's change from that k-point to a 2×2×2 mesh. Charged cells have Kumagai and Oba's correction (Phys. Rev. B 89, 195205), by our own code, with the static permittivity. Band edges are the perfect crystal's in the same functional, a hybrid's from a coarse mesh plus r²SCAN's change to a fine one, and they aren't shifted to the measured gap. As a check of the size, r²SCAN's lowest structures were relaxed again in the large cell. There is no spin–orbit coupling, dispersion term or vibrational energy. Each run's spin is collinear and fixed. Open shells with no net spin were tried only on dangling bonds in a covalent crystal, or where some moments had turned over by themselves. Holes on separate anions were mostly tried only with parallel spins, so their net spin is undecided.", "known_error": "Against 60 measured levels of pairs, most of them in Si and none a deep one in an oxide, this method's HSE06 missed by 0.09 eV on average and by at most 0.42, so close levels or spins may be in the wrong order, and 14 of the 60 came out metastable or at or beyond a band's edge. Against 18 measured binding energies HSE06 missed by 0.21 eV on average and by at most 0.74, nearly always binding too strongly. Other functionals' values weren't checked against measurements. Levels in wide-gap oxides and nitrides are probably less sure, since they move with the share of exact exchange. The large cell moved about 95% of r²SCAN's levels and bindings by 0.09 eV or less, though it tends to move a layered host's further. Searching 61 defects again, with three times the random moves, found a lower state in HSE06 for 5 of them, by 0.2 to 0.5 eV, and at 7 of 183 stable charges.", "definitions": "The two parts are nearest neighbours of their kinds of site, and an interstitial lies beside its partner or on an atom beside it. A binding energy is the separate parts' energy less the pair's, so it's positive where they attract. At a fixed charge the parts share it in the cheapest way that their counted states allow, which may leave a hole (h⁺) or an electron (e⁻) to the crystal. At a given Fermi level each has its own stable charge, and electrons come and go at that level. A neutral defect is the lowest of its neutral state and its charged ones with their carriers given to the crystal, at the band's edge or self-trapped. Each charge has the lowest sites, shape and spin that were found for it, so a level may join states on unlike sites. Levels are thermodynamic. Stable charges, structures and unlabelled values are HSE06's. A level at or just beyond an edge is of a localised state, and may lie inside the real gap, above all where HSE06's is too narrow. Another functional's values are for the same charges, from its own valence band, and may lie outside its own gap. They're left out where no such state was obtained in it, or its lowest isn't counted. A state isn't counted if a carrier has over 30% of its weight spread on the far half of the atoms, so shallow, hydrogen-like levels are missing, and such a donor or acceptor shows as charged across the gap. Nor is one in which the host breaks down at an extreme charge, by joining its anions with more holes than the parts bring or by further atoms leaving their sites, though most that have a milder charge's shape do count, as do most pairs with v_O at +2. Such states weren't searched in full. A state's energy is its cell's less the perfect cell's, with its electrons exchanged at the valence band's top and no reservoir for its atoms. Its nearest atoms are in Å from its middle. An atom's moment is the spin in its share of the cell, which can be a neighbour's dangling bond's. A small v is a vacancy.", "notes_with_values_in_HSE06_unless_they_name_another_method": [], "band_gap_eV": {"HSE06": 3.14, "r2SCAN": 2.6}, "binding_energies": {"at_fixed_charge": [{"reaction": "S_C(+2) + F_i(+1) → S_C–F_i(+3)", "binding_eV": {"HSE06": -0.52, "r2SCAN": -0.52, "r2SCAN_in_the_large_cell": -0.48}}, {"reaction": "S_C(+2) + F_i(-1) → S_C–F_i(+1)", "binding_eV": {"HSE06": 1.23, "r2SCAN": 1.22, "r2SCAN_in_the_large_cell": 1.2}}, {"reaction": "S_C(+1) + F_i(-1) → S_C–F_i(0)", "binding_eV": {"HSE06": 0.92, "r2SCAN": 0.91, "r2SCAN_in_the_large_cell": 0.94}}, {"reaction": "S_C(0) + F_i(-1) → S_C–F_i(-1)", "binding_eV": {"HSE06": 0.56, "r2SCAN": 0.57, "r2SCAN_in_the_large_cell": 0.63}}], "by_fermi_level_in_HSE06": [{"fermi_level": "the valence band's top", "reaction": "S_C(+2) + F_i(+1) → S_C–F_i(+3)", "binding_eV": {"HSE06": -0.52}}, {"fermi_level": "mid-gap", "reaction": "S_C(+2) + F_i(-1) → S_C–F_i(+1)", "binding_eV": {"HSE06": 1.23}}, {"fermi_level": "the conduction band's bottom", "reaction": "S_C(0) + F_i(-1) → S_C–F_i(-1)", "binding_eV": {"HSE06": 0.56}}], "between_neutral_defects_in_HSE06": {"binding_eV": {"HSE06": 3.69}, "with_their_carriers_in_the_crystal": ["F_i(-1)"]}}, "stable_charges_in_HSE06": [3, 1, 0, -1], "charge_transition_levels": [{"transition": "(+3/+1)", "above_valence_band_eV": {"HSE06": 0.06, "r2SCAN": -0.37, "r2SCAN_in_the_large_cell": -0.34}, "below_conduction_band_in_HSE06_eV": 3.08}, {"transition": "(+1/0)", "above_valence_band_eV": {"HSE06": 2.89, "r2SCAN": 2.38, "r2SCAN_in_the_large_cell": 2.34}, "below_conduction_band_in_HSE06_eV": 0.25}, {"transition": "(0/-1)", "above_valence_band_eV": {"HSE06": 3.13, "r2SCAN": 2.69, "r2SCAN_in_the_large_cell": 2.65}, "below_conduction_band_in_HSE06_eV": 0.01}], "levels_of_metastable_charges_between": [{"transition": "(+3/+2)", "above_valence_band_eV": {"HSE06": 1.2}, "below_conduction_band_in_HSE06_eV": 1.94}], "parts_alone": {"S_C": {"stable_charges_in_HSE06": [2, 1, 0], "charge_transition_levels": [{"transition": "(+2/+1)", "above_valence_band_eV": {"HSE06": 2.57, "r2SCAN": 2.08, "r2SCAN_in_the_large_cell": 2.08}, "below_conduction_band_in_HSE06_eV": 0.57}, {"transition": "(+1/0)", "above_valence_band_eV": {"HSE06": 2.77, "r2SCAN": 2.35, "r2SCAN_in_the_large_cell": 2.34}, "below_conduction_band_in_HSE06_eV": 0.37}]}, "F_i": {"stable_charges_in_HSE06": [1, -1], "charge_transition_levels": [{"transition": "(+1/-1)", "above_valence_band_eV": {"HSE06": 0.94, "r2SCAN": 0.5, "r2SCAN_in_the_large_cell": 0.51}, "below_conduction_band_in_HSE06_eV": 2.2}]}}, "states": [{"method": "HSE06, with r²SCAN's change to the finer mesh in its energy", "charge": 3, "stable_for_fermi_levels_eV": [0.0, 0.06], "net_spin_μB": 0, "structure": "One F lies between the sites, with 1 C at 1.47 Å and 1 Si at 1.70 Å. One S lies on a 4-fold site of C, with 4 Si at 2.18 to 2.24 Å and 1 F at 2.76 Å. Those two atoms are 2.76 Å apart. Of the host's other atoms, these have drawn apart: C–Si from 1.89 to 3.04 Å.", "energy_eV": {"HSE06": -1456.638}, "of_which_Kumagai_Oba_correction_eV": 1.828, "nearest_atoms": ["F 0.70 1.11 -0.44", "S -0.70 -1.11 0.44", "C 0.85 1.56 0.95", "Si 0.82 1.51 -2.09", "Si 1.05 -2.16 1.21", "Si -0.81 0.87 1.40", "Si -2.48 -2.16 1.19", "Si -0.72 -1.16 -1.80", "C 0.85 -0.33 -2.25", "Si 2.45 0.61 1.27", "C -0.75 2.43 -2.15"]}, {"method": "HSE06, with r²SCAN's change to the finer mesh in its energy", "charge": 2, "stable_for_fermi_levels_eV": null, "net_spin_μB": 1, "structure": "One F lies between the sites, with 2 Si at 1.63 to 2.03 Å and 1 C at 2.04 Å. One S lies on a 4-fold site of C, with 4 Si at 2.17 to 2.24 Å and 1 F at 2.46 Å. Those two atoms are 2.46 Å apart. Of the host's other atoms, these have drawn apart: C–Si from 1.89 to 3.10 Å. Its largest moments, in μB, are 0.62 on C.", "energy_eV": {"HSE06": -1455.439}, "of_which_Kumagai_Oba_correction_eV": 0.903}, {"method": "HSE06, with r²SCAN's change to the finer mesh in its energy", "charge": 1, "stable_for_fermi_levels_eV": [0.06, 2.89], "net_spin_μB": 0, "structure": "One F lies between the sites, with 3 Si at 1.91 to 1.93 Å, 1 S at 2.23 Å and 5 C at 2.29 to 2.35 Å. One S lies on a 4-fold site of C, with 4 Si at 2.11 to 2.25 Å and 1 F at 2.23 Å. Those two atoms are 2.23 Å apart.", "energy_eV": {"HSE06": -1456.514}, "of_which_Kumagai_Oba_correction_eV": 0.295, "nearest_atoms": ["F 0.79 0.46 -0.64", "S -0.79 -0.46 0.64", "Si -0.64 -0.37 -1.60", "Si 0.86 2.26 -1.34", "Si 2.38 -0.39 -1.34", "Si -2.51 -1.45 1.33", "Si 1.09 -1.42 1.30", "Si -0.68 1.66 1.30", "C 0.88 2.37 0.61", "C 2.49 -0.43 0.61", "C -0.75 1.44 -2.06", "C 0.88 -1.37 -2.06", "C 2.45 1.41 -2.00", "Si 2.41 1.39 1.21"], "next_state_found": {"method": "HSE06, with r²SCAN's change to the finer mesh in its energy", "higher_by_eV": {"HSE06": 0.08}, "net_spin_μB": 0, "structure": "One S lies on a 4-fold site of C, with 4 Si at 2.13 to 2.25 Å and 1 F at 2.31 Å. One F lies between the sites, with 3 Si at 1.90 to 1.92 Å, 5 C at 2.28 to 2.31 Å and 1 S at 2.31 Å. Those two atoms are 2.31 Å apart."}}, {"method": "HSE06, with r²SCAN's change to the finer mesh in its energy", "charge": 0, "stable_for_fermi_levels_eV": [2.89, 3.13], "net_spin_μB": 1, "structure": "One S lies on a 4-fold site of C, with 4 Si at 2.19 to 2.25 Å and 1 F at 2.27 Å. One F lies between the sites, with 3 Si at 1.88 to 1.94 Å, 1 S at 2.27 Å and 5 C at 2.29 to 2.36 Å. Those two atoms are 2.27 Å apart. Its largest moments, in μB, are 0.22 on Si.", "energy_eV": {"HSE06": -1453.628}, "of_which_Kumagai_Oba_correction_eV": 0, "nearest_atoms": ["S 0.00 0.93 0.66", "F 0.00 -0.93 -0.66", "Si 0.00 0.71 -1.58", "Si -1.53 -1.90 -1.35", "Si 1.53 -1.90 -1.35", "Si 0.00 3.00 1.37", "Si 1.76 -0.26 1.27", "Si -1.76 -0.26 1.27", "C 1.61 -1.97 0.59", "C -1.61 -1.98 0.59", "C -1.63 -0.11 -2.07", "C 1.62 -0.11 -2.08", "C 0.00 -2.86 -2.02"], "next_state_found": {"method": "HSE06, with r²SCAN's change to the finer mesh in its energy", "higher_by_eV": {"HSE06": 0.17}, "net_spin_μB": 1, "structure": "One F lies between the sites, with 3 Si at 1.90 to 1.91 Å, 5 C at 2.28 to 2.31 Å and 1 S at 2.33 Å. One S lies on a 4-fold site of C, with 4 Si at 2.14 to 2.25 Å and 1 F at 2.33 Å. Those two atoms are 2.33 Å apart. Its largest moments, in μB, are 0.26 on Si."}}, {"method": "HSE06, with r²SCAN's change to the finer mesh in its energy", "charge": -1, "stable_for_fermi_levels_eV": [3.13, 3.14], "net_spin_μB": 0, "structure": "One S lies on a 4-fold site of C, with 4 Si at 2.20 to 2.31 Å and 1 F at 2.32 Å. One F lies between the sites, with 3 Si at 1.87 to 1.93 Å, 5 C at 2.29 to 2.35 Å and 1 S at 2.32 Å. Those two atoms are 2.32 Å apart. Of the host's other atoms, these have drawn together: Si–Si from 3.08 to 2.52 Å, Si–Si from 3.08 to 2.52 Å and Si–Si from 3.08 to 2.54 Å.", "energy_eV": {"HSE06": -1450.498}, "of_which_Kumagai_Oba_correction_eV": -0.012, "nearest_atoms": ["S 0.01 0.95 0.67", "F -0.01 -0.95 -0.67", "Si 0.00 0.70 -1.56", "Si -1.53 -1.91 -1.36", "Si 1.52 -1.91 -1.35", "Si 1.74 -0.27 1.26", "Si -1.74 -0.26 1.26", "C -1.61 -1.99 0.59", "C 1.61 -1.99 0.58", "C -1.63 -0.11 -2.07", "C 1.62 -0.12 -2.08", "Si 0.00 3.14 1.42", "C 0.00 -2.87 -2.02"], "next_state_found": {"method": "HSE06, with r²SCAN's change to the finer mesh in its energy", "higher_by_eV": {"HSE06": 0.05}, "net_spin_μB": 0, "structure": "One S lies on a 4-fold site of C, with 4 Si at 2.08 to 2.55 Å and 1 F at 2.23 Å. One F lies between the sites, with 3 Si at 1.89 to 1.92 Å, 1 S at 2.23 Å and 5 C at 2.28 to 2.35 Å. Those two atoms are 2.23 Å apart. Of the host's other atoms, these have drawn together: Si–Si from 3.08 to 2.50 Å, Si–Si from 3.08 to 2.51 Å and Si–Si from 3.08 to 2.57 Å."}}, {"method": "HSE06, with r²SCAN's change to the finer mesh in its energy", "charge": -2, "stable_for_fermi_levels_eV": null, "net_spin_μB": 1, "structure": "One F lies between the sites, with 3 Si at 1.89 to 1.91 Å, 1 S at 2.24 Å and 5 C at 2.27 to 2.34 Å. One S lies on a 4-fold site of C, with 4 Si at 2.07 to 2.53 Å and 1 F at 2.24 Å. Those two atoms are 2.24 Å apart. Of the host's other atoms, these have drawn together: Si–Si from 3.08 to 2.53 Å, Si–Si from 3.08 to 2.52 Å and Si–Si from 3.08 to 2.57 Å. Its largest moments, in μB, are 0.20 on Si.", "energy_eV": {"HSE06": -1446.674}, "of_which_Kumagai_Oba_correction_eV": 0.292}], "search": {"charges_tried": [-3, -2, -1, 0, 1, 2, 3, 4, 5], "r2SCAN_relaxations_in_the_small_cell": 555, "r2SCAN_relaxations_in_the_main_cell": 44, "HSE06_relaxations": 16}, "host_crystal": {"lattice": "relaxed in r²SCAN", "primitive_cell_Å": ["3.0775 0.0000 0.0000", "-1.5388 2.6652 0.0000", "0.0000 0.0000 10.0765"], "atoms_Å": ["Si 0.0000 0.0000 10.0762", "Si 0.0000 0.0000 5.0380", "Si 0.0000 1.7768 2.5194", "Si 1.5388 0.8884 7.5577", "C 0.0000 0.0000 1.8885", "C 0.0000 0.0000 6.9268", "C 0.0000 1.7768 4.4143", "C 1.5388 0.8884 9.4526"], "static_permittivity_in_r2SCAN_xx_yy_zz": [9.7, 9.7, 10.4], "supercells": {"small": {"atoms": 96, "nearest_image_Å": 10.7}, "main": {"atoms": 160, "nearest_image_Å": 12.3, "matrix": [[0, 4, 0], [2, -1, -1], [-5, -2, 0]], "k_point": [0.188, 0.145, 0.25]}, "large": {"atoms": 320, "nearest_image_Å": 15.9}}}, "run_times": ["search of many r²SCAN relaxations, four at a time, in the small cell, 13 runs (96 to 97 atoms): 532 to 1,334 s each on 16 vCPUs (AMD EPYC).", "r²SCAN relaxation, in the main cell, 45 runs: 27 to 165 s each on 8 vCPUs (AMD EPYC, Intel Xeon).", "HSE06 band edges, in the primitive cell (8 atoms): 8 s on 32 vCPUs (AMD EPYC).", "r²SCAN band edges, in the primitive cell, 2 runs (8 atoms): 6 to 10 s each on 32 vCPUs (AMD EPYC).", "HSE06 relaxation, in the main cell, 17 runs: 5 to 17 s each on one H100.", "r²SCAN single point, in the main cell on 2×2×2 k-points, 31 runs: 32 to 78 s each on 16 vCPUs (AMD EPYC, Intel Xeon).", "r²SCAN single point, in the main cell, 13 runs: 21 to 51 s each on 8 vCPUs (AMD EPYC, Intel Xeon).", "r²SCAN relaxation, in the large cell: 31 s on 32 vCPUs (AMD EPYC).", "r²SCAN relaxation, in the large cell, 4 runs: 5 to 6 s each on one H100."]}